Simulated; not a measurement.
{"formula": "Mg2Ir5ZnB2", "space_group": "P4/mbm", "property": "Seebeck coefficient against doping and temperature", "of": {"carriers": "holes"}, "method": {"name": "Boltzmann equation at a constant relaxation time, on HSE06's bands with spin–orbit coupling, as our own script fitted them to its levels and r²SCAN's", "program": "The DFT code and BoltzTraP2 26.3.1", "known_error": "In our tests on five undoped semimetals at 300 K, it had the wrong sign in two, and missed the measured coefficients by 8 to 79 μV/K, while it gave another, Fe₂VAl, a false gap of about 1 eV. In later tests with the DFT code on ScAs and WSi₂, whose bands overlap by over 1 eV, it had the right signs, and missed their small coefficients by up to 7 μV/K. Our only test on a doped crystal whose bands overlap by over 0.1 eV in r²SCAN was Cu₃SbSe₄, which is really a semiconductor, and there it missed measured coefficients by up to 370 μV/K."}, "notes": ["Each mass is that of one parabolic band with as many holes and the same conductivity or Seebeck coefficient. Those are of the holes alone, and count the undoped crystal's own among them.", "The values without an axis are for grains of all orientations side by side.", "While one sign of carrier conducts, the coefficient depends on how the relaxation time changes with energy, and not on its length. The second set of values has scattering in proportion to the density of states, which in doped crystals missed measurements by more, nearly always falling short, and sometimes had the wrong sign. Among undoped semimetals it had the measured sign in CoSi, NbP, NbAs, TaAs and ScAs, but on r²SCAN's bands not in Fe₂VAl.", "Doping only moves the Fermi level in the static crystal's bands, which is crude at 10²¹ per cm³. Phonon drag and polarons are left out, and whether the crystal can be so doped or so heated isn't calculated."], "caution": "Some of these results are doubtful; see the notes after them.", "values": {"seebeck_coefficient_microvolt_per_K": null}, "structure": {"cell": {"a": 9.39, "c": 2.919}, "sites": [["Mg", "4g", 0.1767, 0.6767, 0], ["Ir", "2c", 0, 0.5, 0.5], ["Ir", "8j", 0.0707, 0.2152, 0.5], ["Zn", "2a", 0, 0, 0], ["B", "4g", 0.373, 0.873, 0]], "relaxed_in": "r²SCAN", "starting_structure": "a calculated one from the Materials Project"}, "ground_state": {"method": "r²SCAN", "program": "dft", "energy_above_hull_meV_per_atom": 0, "magnetic_order": "none"}, "notes_on_the_results": {"notes": ["The fit to HSE06's levels misses by more than our check allows. So the figures are only a guide, and aren't counted as this crystal's values.", "The bands are r²SCAN's, corrected by a fit to HSE06's own levels at 63 k-points. Near the edges the fit misses a point that is left out of it by about 72 meV, on average.", "The bands have an overlap of 2.49 eV, against an overlap of 1.78 eV in r²SCAN with spin–orbit coupling. A narrow gap or an overlap can change much with the method, and these results with it.", "Within 0.3 eV of their top, the valence bands have maxima at a point near k = (0.02, 0.02, 0.49) (one valley), at R (2 valleys, 0.15 eV lower), at A (one valley, 0.17 eV lower) and at a point near k = (0.23, 0.23, 0.49) (4 valleys, 0.17 eV lower). Here k is in the reciprocal axes of the conventional cell. Near the conduction band's bottom the fit misses one of HSE06's own levels by 97 meV. Valleys with a barrier of under 15 meV between them count as one.", "BoltzTraP2 interpolated the bands from 645 k-points that symmetry leaves distinct, and misses further points in and around the overlap by about 7 meV.", "If the real crystal has a gap, even HSE06 may leave it too narrow or closed, since the structure was relaxed without one, which can move the bonds that set it.", "The undoped crystal's own electrons and holes change the coefficient by 10 μV/K or more up to 10²¹ per cm³ at 300 K, up to 10²¹ at 600 K and up to 10²¹ at 900 K, and the second set's often at heavier doping and lower temperature too. Those values hang on the overlap, and on giving electrons and holes the same relaxation time.", "The undoped values hang on the overlap, and the coefficient above all on the assumption that electrons and holes have the same relaxation time. At 600 and 900 K the two sets disagree even in its sign, so the bands alone don't settle it.", "The highest power factor is sought among the dopings of 10¹⁷ to 10²¹ per cm³ that give the coefficient the carriers' own sign, and leave the Fermi level within 0.5 eV of the overlap. At 300 and 900 K it is still rising at one of those limits. At 300, 600 and 900 K its coefficient is under 100 μV/K in size, so the carriers' own conduction of heat would leave a poor thermoelectric."]}, "run_times": {"this_property": ["r²SCAN+SOC single point with band energies, 19 runs (20 atoms, 224 k-points): from 30 s (bands at 9 k-points) to 63 s (bands at 58 k-points) on 16 vCPUs (AMD EPYC), summing to 16 min.", "Gaussian-process model of a hybrid's correction to the bands, 5 runs: 1 to 2 s each on 4 vCPUs (AMD EPYC), summing to 9 s.", "HSE06+SOC single point with band energies, 9 runs (20 atoms, 20 k-points, bands at 6 k-points, light settings): 53 to 84 s each on 32 vCPUs (AMD EPYC), summing to 11 min.", "BoltzTraP2, band interpolation and Boltzmann transport (20 atoms, 32 bands, 645 irreducible k-points): 15 s on 4 vCPUs (AMD EPYC).", "BoltzTraP2, band interpolation and search for valleys (20 atoms, 32 bands, 645 irreducible k-points): 9 s on 4 vCPUs (AMD EPYC).", "Together these used 10 vCPU-hours."]}}